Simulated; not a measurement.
{"formula": "Al4SbAs3", "space_group": "P-43m", "property": "point defect", "of": {"defect": "Sb on Al's site"}, "method": {"name": "r²SCAN+rVV10 supercell at one k-point, searched from several starting structures in PBEsol, corrected for its size, and set against HSE06's band edges", "program": "VASP 6.6.1, with our DFT code for the band edges and the permittivity, and pydefect 0.10.1 for the correction", "known_error": "This sort of defect wasn't checked systematically, but donors' levels deeper than 0.1 eV were 0.4 eV from measured ones on average, and anion vacancies' 0.6 eV; formation energies were 0.5 eV off for Schottky and Frenkel pairs, nearly all in halides, and a like calculation of neutral oxygen vacancies was 0.8 eV off."}, "notes": ["Charges from +2 to −2 were calculated, in a supercell of 48 atoms whose images lie 10.0 Å apart. There, at one mean-value k-point, away from Γ, VASP relaxed 18 defect structures with PBEsol, and then, with r²SCAN+rVV10, the best at each charge that the defect held. A relaxation stops, often at its first step in the second functional, once it is predicted to gain under 4 meV more in the first or 8 meV in the second, and that gain is counted. One that runs out of steps may have up to 50 meV left. The size correction (after Kumagai and Oba) uses a static permittivity of 10.7.", "Only the nearest neighbours are listed, so longer bonds may be left out.", "The remaining notes are on the crystal's structure and ground state.", "Without spin–orbit coupling, a narrow gap in r²SCAN+rVV10 of a compound of Sb, Te, Hg or Tl can be too wide as well as too narrow.", "With spin–orbit coupling a gap in r²SCAN+rVV10 is usually too narrow, so it needn't be nearer the real one than the gap without."], "caution": "Some of these results are doubtful; see the notes after them.", "structure": {"cell": {"a": 5.79}, "sites": [["Al", "4e", 0.2591, 0.2591, 0.2591], ["Sb", "1a", 0, 0, 0], ["As", "3c", 0, 0.5, 0.5]], "relaxed_in": "r²SCAN+rVV10", "starting_structure": "an ordered model of a disordered alloy, made by putting other elements into a structure from the Materials Project or the Crystallography Open Database and relaxing it with the learned potential PET-OMat"}, "values": {"host_band_gap_eV": 1.36, "stable_charges": [2, 1, 0], "transition_levels": [{"charges": "+2/+1", "above_valence_band_eV": 0.62, "below_conduction_band_eV": 0.74}, {"charges": "+1/0", "above_valence_band_eV": 1.0, "below_conduction_band_eV": 0.35}], "formation_energy_with_fermi_level_at_valence_band_top_eV": {"+2": 0.42, "+1": 1.04, "0": 2.05, "-1": 3.83}, "formation_energy_with_fermi_level_in_mid_gap_eV": 1.72, "growth_for_these_energies": {"favours_the_defect": "most", "chemical_potentials_from_elements_at_0_K_eV": {"Sb": 0.0, "Al": -0.47}, "in_equilibrium_with": ["the phases into which the crystal would decompose, in its place", "elemental Sb", "solid AlAs from the Materials Project"]}, "opposite_growth": {"chemical_potentials_from_elements_at_0_K_eV": {"Sb": -0.47, "Al": 0.0}, "in_equilibrium_with": ["the phases into which the crystal would decompose, in its place", "elemental Al", "solid AlAs from the Materials Project"], "adds_to_formation_energy_eV": 0.95}, "unpaired_electrons": {"+2": 0, "+1": 1, "0": 0}, "capture_of_a_carrier": {"charge_before": 2, "captures": "electron", "zero_phonon_line_eV": 0.74, "relaxation_energy_eV": 0.24, "mean_phonon_energy_meV": 25, "huang_rhys_factor": 9.7, "classical_barrier_to_nonradiative_capture_eV": 0.26, "emission_peak_if_radiative_eV": 0.5, "emission_width_at_300_K_eV": 0.27}}, "ground_state": {"method": "r²SCAN+rVV10", "program": "our DFT code", "energy_above_hull_meV_per_atom": 30, "magnetic_order": "none"}, "repeats": [{"of": "the study of a defect", "report": ["With r²SCAN+rVV10, our DFT code recomputed the charge states that are stable or nearly so, on VASP's structures, with its own PAW files and elemental energies. The conditions of growth, the permittivity and HSE06's shift of the band edges weren't recomputed. Our DFT code's orbitals weren't examined, so VASP's runs decide which states count, and which of them move with a band edge. VASP's values are in brackets. Counting from the valence-band top, it has (+2/+1) at 0.62 eV (0.62 eV); (+1/0) at 1.02 eV (1.01 eV). The defect's formation energy in mid-gap is 1.73 eV (1.72 eV), and its emission peaks at 0.50 eV (0.50 eV). The band is 0.27 eV wide (0.27 eV) at 300 K, but that keeps the phonons' energy from VASP's forces. The light is that of the transition that was picked from VASP's levels, and its relaxation is 0.23 eV (0.24 eV).", "VASP finds no acceptor level, and the states that our DFT code repeated give none.", "The repeat doesn't remove any doubt that the notes give."], "run_times": {"this_calculation": ["Our DFT code, r²SCAN+rVV10 single point, 5 runs (48 atoms, 1 k-point): from 17 s to 33 s (spin-polarised, charged cell) on 4 vCPUs (AMD EPYC), summing to 1.9 min.", "pydefect, finite-size charge corrections, 3 runs: 2 s each on 4 vCPUs (Intel Xeon), summing to 6 s.", "Our DFT code, r²SCAN+rVV10 single point with band energies, 2 runs (8 atoms, 5×5×5 k-mesh): 7 s (bands at 4 k-points) and 10 s (bands at 26 k-points) on 4 vCPUs (AMD EPYC).", "Together these used 9.2 vCPU-minutes."]}}], "notes_on_the_results": {"notes": ["Aligned by the mean electrostatic potential, HSE06's valence-band top lies 0.23 eV below r²SCAN+rVV10's, and its conduction-band bottom 0.08 eV above r²SCAN+rVV10's, whose gap is 1.05 eV with the supercell's settings. These values leave out spin–orbit coupling, which narrows the ground state's gap by 0.14 eV. Unless it is said below, a deep level stays put while those edges move, so its depth changes by that edge's shift.", "No negative state was found to be stable in the gap (though the crossing (0/−1) lies only 0.42 eV inside the conduction band).", "At a charge of +2, it has 3 As at 2.64 Å and 1 Sb at 2.77 Å, where Al had 3 As at 2.48 Å and 1 Sb at 2.60 Å. At a charge of +1, with one unpaired electron and 79% of the atoms' spin on three As and one Sb, it has 3 As at 2.71 Å and 1 Sb at 2.80 Å, where Al had 3 As at 2.48 Å and 1 Sb at 2.60 Å. At a charge of 0, it has 3 As at 2.74 to 2.78 Å and 1 Sb at 2.84 Å, where Al had 3 As at 2.48 Å and 1 Sb at 2.60 Å, and lies 0.4 Å off the site.", "These energies put the crystal 30 meV per atom above its competing phases of other formulas, so it is taken as level with them, which narrows the chemical potentials' range or fixes them.", "At a charge of +2 the defect can capture an electron from the conduction-band bottom, which frees 0.74 eV. The atoms then move, by 3.3 amu^½ Å in mass-weighted distance, and give 0.24 eV to phonons, so the emission peaks at 0.50 eV. Of that relaxation, 0.04 eV is the correction for the cell's size, mostly for the ions' polarisation beyond it. The motion and its forces are only those within the cell. By the forces that set off that motion, the phonons' mean energy is 25 meV, and so the Huang–Rhys factor is 9.7. That makes the band 0.18 eV wide at half its height in the cold, and 0.27 eV at 300 K. The two states' parabolas cross 0.26 eV up, which is the classical barrier to capture without light. Any error in HSE06's gap passes into these energies. Stiff modes rule the phonons' mean energy, so the Huang–Rhys factor is a lower bound. In our tests in GaN, this method's emission peaks were 0.15 to 0.9 eV too low.", "These further numbers aren't settled. At a charge of +1 the search for a trapped electron found one that is bound by 0.85 eV, but only 21% of it lies on its leading atom. The distortion that traps the electron costs 0.27 eV, so that its light would peak at 0.24 eV.", "With the Fermi level at the valence-band top, the formation energy is 5.84 eV at a charge of −2. By these runs that charge is never stable, and in a larger cell the defect may not keep it."]}, "run_times": {"this_property": ["Our DFT code, r²SCAN single point, 2 runs (8 atoms): 7 s (54 k-points) and 8 s (256 k-points) on 4 vCPUs (AMD EPYC).", "Our DFT code, r²SCAN single point with band energies, 3 runs (8 atoms): from 5 s (54 k-points, bands at 2 k-points) to 8 s (54 k-points, bands at 19 k-points) on 4 vCPUs (AMD EPYC), summing to 19 s.", "Our DFT code, HSE06 single point with band energies (8 atoms, 5×5×5 k-mesh, bands at 1 k-point): 29 s on 16 vCPUs (AMD EPYC).", "Our DFT code, r²SCAN DFPT Γ-point phonons, permittivity and Born charges with their ground state (8 atoms, 108 k-points, 500-point k-mesh for the density and further k-points of its own for the field's response): 20 s on 16 vCPUs (AMD EPYC).", "pydefect, finite-size charge corrections, 24 runs: 2 to 3 s each on 4 vCPUs, summing to 50 s.", "Its runs, timed or not, include those on the perfect crystal, and any on an element, but not those behind its hull of competing phases."]}}